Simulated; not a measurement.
{"film": "amorphous InGaZnO₄ of low density (5.53 g/cm³)", "defect": "one H in an oxygen vacancy", "series": "Single H atoms in oxygen vacancies in amorphous InGaZnO₄ of low density (5.53 g/cm³), from site to site", "method": "Plane-wave PAW DFT in our DFT code, at the one k-point (¼, ¼, ¼) and at the film's own fixed lattice. r²SCAN found the structures, with the middle of a smooth cutoff at 330 eV in the searches and then at 540 eV. HSE06, DD-PBE0 and HISS are single points at those structures, at 510 eV. DD-PBE0 has 1/ε∞ = 0.292 of exact exchange, by the film's calculated ε∞, and HISS is a double range-separated hybrid. An even number of electrons was relaxed without spin, and then tested for a lower magnetic state in r²SCAN, but in the hybrids only at saddles with a narrow gap. \"HSE06, relaxed\" is no single point, but has each structure converged again in HSE06. At each charge DFT relaxed starting structures about the site, and for a full shell that stayed there a learned potential proposed more. The lowest form at the site was taken, which needn't be the lowest in the cell. Where hops were searched, it then settled, step by step, into any lower minimum that it reaches with its electrons kept, either over less than 0.2 eV or, if that minimum is no hop away, by a way no higher than its lowest hop. Values are for the settled form unless they say otherwise. Only forms with the H on metal were searched, and a hydroxyl beside trapped electrons may lie lower. Further electrons count as the defect's if a metal within 4.2 Å of the H has a good share of them, so their trap may be a new bond beside it. Some starts at −1 moved metals or an O by 1 to 3 Å to make room for one, and how fast such a form arises is unknown. The learned potential followed up only the first round of those starts, and only where that gave a new or lower form. A formation energy has the Fermi level at the conduction edge, counts O from ½O₂ and H from ½H₂ at rest, and has Kumagai and Oba's correction for a charge's images. A level (q/q′) is the Fermi level at which those charges tie. Levels are counted from the same method's conduction edge in the perfect cell, with its atoms at rest, so a negative one is in the gap and a positive one in the band. That edge is at Γ, from a 2×2×2 mesh. Electrons that spread over more than a quarter of the atoms are the band's, and give no value. Atoms' shares and charges, lengths and harmonic wavenumbers are r²SCAN's. A free energy adds the ideal gas and three modes for each atom that comes or goes, and no other change in the film's vibrations or edges. To see whether the glass itself had relaxed, each full shell's form was undone, with any missing O put back in the best of up to 25 holes. A form one hop away wasn't, and may include such a gain. It's the end of one of the lowest few hops, and others may end lower. In, Ga and Zn count as bonded to O within 2.65, 2.35 and 2.5 Å, and to H within 2.45, 2.2 and 2.25. A bond to O is broken or made if it passes that by 0.15 Å on both sides. Coordinates are in Å from the O, the vacant site, the H or the middle of two H.", "film's_making": "The film is modelled by 8 cubic, periodic and stoichiometric cells of 168 atoms, with no surface and no hydrogen of their own. A learned potential cooled each from a melt, at 10 K/ps from 1,900 to 700 K, in a swollen box that it then released, which left it less dense, with wider voids. r²SCAN relaxed the cells to zero pressure, though a cube keeps a shear stress of about 1 GPa, and aged them: it put a vacancy (neutral, and +2) or a proton at each O, or a hydride beside each metal atom, relaxed, undid that and relaxed again, and kept any form that was over 0.04 eV lower with no O–O or metal–metal bond. A wider search can still find lower ones. A sputtered or ALD film isn't made so, and its structure may differ.", "known_errors": "At 34 sites r²SCAN's search was repeated with twice the effort and another seed. Of their 60 forms, 49 kept their energy within 0.05 eV. Seven came out lower, by up to 0.4 eV (about 30% of r²SCAN's gap), and four higher, by up to 0.75. Forms in five compositions were relaxed again in cells eight times as large, in r²SCAN at the lower cutoff and with no new search. Some bare vacancies then gave their electrons to the band, and fell by 0.4 to 1.5 eV (30% of r²SCAN's gap or more), so the small cell can hold forms that a film wouldn't. They were all three neutral ones whose filled level lay within 0.3 eV of the conduction edge, three of 13 from there to 0.7, and seven of nine at +1 within 0.6, but none of 13 deeper forms. With electrons kept at the defect, 39 levels moved by 0.05 eV (root mean square; 4% of that gap), and 81 formation energies by 0.06, but 20 others, in which more than five atoms move over 0.5 Å, by 0.18 (15%). At the same structures, 16 r²SCAN levels differed in VASP by 0.04 eV, and 40 formation energies by 0.07 (root mean squares; 3 and 5% of the gap). From each method's conduction edge, 29 levels lay on average 0.57 eV higher in r²SCAN than in the RPA with G₀W₀'s edge, and 0.40 higher in HSE06 (19 and 14% of G₀W₀'s gap). DD-PBE0's and HISS's differed from the RPA's by 2 and 5% of it (root mean squares), though their gaps are 17% wider. Those tests were made before starts that rearrange the film were added at −1. With about twice the starts, that form's energy then stayed within 0.05 eV at 11 of 16 sites, fell at two, by up to 0.7 eV (about half of r²SCAN's gap), and rose at three, by up to 0.5. In cells eight times as large, 20 forms with two electrons trapped beside one H were relaxed again too. Five of the nine whose filled level lay over r²SCAN's conduction edge or within 0.3 eV of it gave them to the band, but none of 11 deeper ones. With their electrons kept, their levels moved by 0.05 eV (root mean square; 3% of r²SCAN's gap). ", "lab_check": "We found no measured thermodynamic level or formation energy of this defect in an amorphous film, so those and their trends with composition are unchecked. In crystalline ZnO, r²SCAN makes H on an O site a shallow donor, as is observed. Five of hydrogen's harmonic wavenumbers in crystalline ZnO and In₂O₃ were 5.3% from measured ones in r²SCAN (root mean square, with the stretches' anharmonicity taken out), which just misses our bar of 5%. This defect's two were 8% low and 5% high. HSE06's gap of amorphous InGaZnO₄ is 21% under measured ones, and DD-PBE0's and HISS's are 8 to 9% over.", "cell": {"atoms": "In24 Ga24 Zn24 O96", "side_Å": 13.13, "film's_density_g/cm³": 5.53}, "site": "cell 3, site 93 (InZn2), an O that was chosen at random, apart from its cell's others", "that_O_in_the_perfect_film": {"its_metals_(and_how_many_O_each_has)": "Zn at 1.84 Å (4 O), Zn at 1.87 Å (4 O), In at 2.11 Å (5 O)", "Bader_charge_e": -1.27, "electron's_potential_energy_over_the_mean_at_O_eV": 0.32, "atoms_within_3.5_Å_xyz": "O 0.00 0.00 0.00; Zn -0.98 1.54 -0.19; Zn 1.31 0.08 1.33; In -0.75 -1.96 -0.21; O 1.23 -2.18 -1.17; Ga 1.83 -0.77 -2.23; O -1.44 1.39 -2.23; O -2.02 -1.94 1.40; O 1.90 1.11 -2.27; O 0.42 3.09 -0.57; O 1.94 -1.74 1.81; O 0.29 -0.25 3.18; Zn 2.34 2.23 -0.66; O 2.88 1.32 1.02; O -2.34 -1.97 -1.64"}, "cell's_gap_eV": {"r²SCAN": 1.5, "HSE06": 2.61, "DD-PBE0": 3.72, "HISS": 3.56, "HSE06, relaxed": 2.78}, "calculated_static_permittivity_in_the_correction": 11.0, "charges": [{"charge": "+1", "starting_structures": "28", "hydrogen_is": "H on metal", "hydrogen": [{"nearest_O_Å": 2.673, "its_metals": "Zn at 1.66 Å (3 O), Zn at 1.68 Å (3 O)", "Bader_charge_e": -0.38}], "from_the_chosen_site_Å": 1.44, "film's_change": {"furthest_move": "O by 1.27 Å", "move_over_0.5_Å": "5 O, 4 Zn and 1 In", "bonds_broken": "2 In–O and 3 Zn–O", "bonds_made": "1 In–O and 4 Zn–O"}, "atoms_within_3.5_Å_xyz": "H 0.00 0.00 0.00; Zn -1.42 -0.50 -0.70; Zn 1.20 -1.17 0.05; O 0.64 2.17 -1.43; O 0.24 -1.49 2.40; O 0.78 -2.19 -1.67; O 2.91 0.16 0.06; O -1.81 -2.30 0.12; O -1.36 0.04 -2.75; Zn 2.41 1.24 -1.50; O -3.00 0.75 -0.54; O -1.61 1.28 2.78; O 1.96 -2.77 0.85", "H's_wavenumbers_cm⁻¹": [1502, 1155, 581], "formation_energy_eV": {"r²SCAN": 2.09, "HSE06": 2.26, "DD-PBE0": 2.79, "HISS": 3.01, "HSE06, relaxed": 2.33}, "of_which_the_images'_correction_in_r²SCAN_eV": 0.07, "to_add_for_a_free_energy_eV": {"note": "Those two gases can't be in equilibrium together. In H₂, water sets a far lower potential for O, which wasn't calculated."}}, {"charge": "0", "starting_structures": "11, of which 8 gave electrons to the conduction band", "hydrogen_is": "H on metal", "hydrogen": [{"nearest_O_Å": 2.74, "its_metals": "Zn at 1.64 Å (2 O), In at 2.01 Å (4 O)", "Bader_charge_e": -0.35}], "trapped_electrons": {"of_the_highest_filled_level": "Zn with 2 O has 24% (and gains 0.37 e), Zn with 2 O has 18% (and gains 0.42 e)", "closest_of_those_metals": "Zn–Zn at 2.45 Å, against 3.12 in the perfect film"}, "from_the_chosen_site_Å": 0.41, "film's_change": {"furthest_move": "Zn by 1.14 Å", "move_over_0.5_Å": "4 Zn and 3 O", "bonds_broken": "4 Zn–O", "bonds_made": "1 In–O and 3 Zn–O"}, "trapped_electrons'_Kohn–Sham_level_eV": {"r²SCAN": -0.27, "HSE06": -0.85, "DD-PBE0": -1.83, "HISS": -1.41, "HSE06, relaxed": -0.94}, "formation_energy_eV": {"r²SCAN": 3.95, "HSE06": 3.85, "DD-PBE0": 3.89, "HISS": 4.1, "HSE06, relaxed": 3.83}}, {"charge": "−1", "starting_structures": "69, of which 39 gave electrons to the conduction band, 4 trapped their charge elsewhere in the film and 3 went to another place or bonding", "hydrogen_is": "H on metal", "hydrogen": [{"nearest_O_Å": 2.446, "its_metals": "Zn at 1.67 Å (3 O), Zn at 1.67 Å (1 O)", "Bader_charge_e": -0.41}], "trapped_electrons": {"of_the_highest_filled_level": "In with 3 O has 23% (and gains 0.81 e), Zn with 1 O has 16% (and gains 0.47 e)", "closest_of_those_metals": "In–Zn at 2.56 Å, against 3.51 in the perfect film"}, "from_the_chosen_site_Å": 1.74, "film's_change": {"furthest_move": "In by 1.67 Å", "move_over_0.5_Å": "3 In, 7 Zn and 5 O", "bonds_broken": "2 In–O and 10 Zn–O", "bonds_made": "3 In–O and 7 Zn–O"}, "atoms_within_3.5_Å_xyz": "H 0.00 0.00 0.00; Zn 0.47 -1.57 -0.32; Zn -1.44 0.44 -0.74; O 2.24 0.92 0.33; Zn 1.67 0.89 -1.59; O 0.28 0.38 -2.81; O 2.32 -1.20 -1.34; O 0.61 -2.73 1.15; O -1.62 2.30 -1.28; O -1.28 -1.22 2.55; O -0.30 -2.49 -1.83; Zn 2.02 1.22 2.27; Ga 0.46 -1.83 2.74; Ga 3.30 -0.66 0.15", "H's_wavenumbers_cm⁻¹": [1467, 1160, 596], "trapped_electrons'_Kohn–Sham_level_eV": {"r²SCAN": -0.56, "HSE06": -1.25, "DD-PBE0": -2.23, "HISS": -1.82, "HSE06, relaxed": -1.29}, "formation_energy_eV": {"r²SCAN": 3.94, "HSE06": 3.34, "DD-PBE0": 2.85, "HISS": 3.04, "HSE06, relaxed": 3.34}, "of_which_the_images'_correction_in_r²SCAN_eV": 0.08, "to_add_for_a_free_energy_eV": {"note": "Those two gases can't be in equilibrium together. In H₂, water sets a far lower potential for O, which wasn't calculated."}}], "level_(+1/−1)_from_the_conduction_edge_eV": {"r²SCAN": 0.92, "HSE06": 0.54, "DD-PBE0": 0.03, "HISS": 0.02, "HSE06, relaxed": 0.5}, "stable_charge_at_the_conduction_edge,_before_any_hop": {"r²SCAN": "+1", "HSE06": "+1", "DD-PBE0": "+1", "HISS": "+1", "HSE06, relaxed": "+1"}, "those_methods_agree_on_it": true, "repeats": [{"method": "Exact exchange with RPA correlation in our DFT code, on r²SCAN's orbitals, with a screening cutoff of 200 eV and at the same k-point and structures. The program warns of so coarse a mesh, but in one InGaZnO₄ cell a 2×2×2 one moved a level and two barriers by under 0.01 eV (about 1% of a barrier). The gap and the edge are G₀W₀'s, on r²SCAN, with a 2×2×2 mesh and a screening cutoff of 100 eV, and the images' correction is r²SCAN's.", "cell's_gap_eV": 3.12, "level_(+1/−1)_from_the_conduction_edge_eV": 0.19}], "notes": ["At charge 0, in r²SCAN, the highest filled level lies over the conduction edge or within 0.6 eV of it, so in a larger cell the band may take its electrons.", "At charge −1, the film doesn't go back once the defect is undone, but in r²SCAN stays 0.21 eV over where it began.", "HSE06's relaxation of the perfect film moved an atom by 0.6 Å, so its formation energies may include a change of the film's own."], "note_on_the_runs": "A run of rough relaxations has up to four, with the time of all and the steps of the longest.", "run_times": ["rough r²SCAN relaxations of a search, in our DFT code, 27 runs (168 atoms): 63 to 801 s each on 8 vCPUs (AMD EPYC).", "relaxations with a learned potential, and not DFT, 2 runs (168 atoms): 5 to 6 s each on one shared H100.", "rough r²SCAN relaxations of a search, in our DFT code, 33 runs (168 atoms): 193 to 3,041 s each on 4 vCPUs (AMD EPYC, Intel Xeon).", "r²SCAN relaxation and single point, in our DFT code, 6 runs (168 atoms): 216 to 422 s each on 8 vCPUs (AMD EPYC, Intel Xeon).", "single points in HSE06, DD-PBE0, HISS, with the search for lower states, in our DFT code, 2 runs (168 atoms): 53 to 55 s each on one H200.", "HSE06 relaxation and single point, in our DFT code, 2 runs (168 atoms): 26 to 27 s each on one H200.", "r²SCAN force constants by finite differences, in our DFT code, 3 runs (168 atoms): 236 to 354 s each on 8 vCPUs (AMD EPYC).", "single points in HSE06, DD-PBE0, HISS, with the search for lower states, in our DFT code, 2 runs (168 atoms): 48 to 147 s each on one H100.", "HSE06 relaxation and single point, in our DFT code, 2 runs (168 atoms): 31 to 66 s each on one H100.", "the molecule O₂ in each method, in our DFT code (2 atoms): 229 s on 8 vCPUs (AMD EPYC).", "the molecule H₂ in each method, in our DFT code (2 atoms): 53 s on one H200.", "single point with r²SCAN, then GW, in our DFT code (168 atoms): 38 s on one H200.", "single point with r²SCAN, then the RPA, in our DFT code (168 atoms): 98 s on one H200.", "single point with r²SCAN, then the RPA, in our DFT code (168 atoms): 298 s on one H100.", "single points in r²SCAN, HSE06, DD-PBE0, HISS, with the search for lower states, in our DFT code (168 atoms): 135 s on one H200.", "single points in HSE06, with the search for lower states, in our DFT code (168 atoms): 38 s on one H200."]}